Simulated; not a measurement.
{"formula": "Sc2CF2", "space_group": "P-3m1", "property": "point defect", "of": {"defect": "N on C's site"}, "method": {"name": "HSE06 supercell at one k-point, with the atoms held where r²SCAN+rVV10 left them after a search in PBEsol, and corrected for its size", "program": "VASP 6.6.1, with our DFT code for the band gap and the permittivities, and pydefect 0.10.1 for the correction"}, "notes": ["Charges from +1 to −1 were calculated, in a supercell of 90 atoms whose images lie 9.9 Å apart. There, at one mean-value k-point, away from Γ, VASP relaxed eleven defect structures with PBEsol, and then, with r²SCAN+rVV10, the best at each charge that the defect held. A relaxation stops, often at its first step in the second functional, once it is predicted to gain under 4 meV more in the first or 8 meV in the second, and that gain is counted. One that runs out of steps may have up to 50 meV left. The size correction (after Kumagai and Oba) uses a static permittivity of 10 to 31 by axis.", "Only the nearest neighbours are listed, so longer bonds may be left out.", "The remaining notes are on the crystal's structure and ground state.", "The gap in r²SCAN+rVV10 is typically 20 to 30% too narrow, by our tests."], "caution": "Some of these results are doubtful; see the notes after them.", "values": {"host_band_gap_eV": 1.85, "stable_charges": [1, 0], "transition_levels": [{"charges": "+1/0", "above_valence_band_eV": null, "below_conduction_band_eV": null}]}, "structure": {"cell": {"a": 3.302, "c": 6.435}, "sites": [["Sc", "2d", "1/3", "2/3", 0.1954], ["C", "1a", 0, 0, 0], ["F", "2d", "1/3", "2/3", 0.6367]], "relaxed_in": "r²SCAN+rVV10", "starting_structure": "a calculated one from the Open Quantum Materials Database"}, "ground_state": {"method": "r²SCAN+rVV10", "program": "our DFT code", "energy_above_hull_meV_per_atom": 0, "magnetic_order": "none"}, "notes_on_the_results": {"notes": ["VASP then ran HSE06 on two of the defect's structures and on the perfect cell, with the atoms held. Those are the states that were stable in r²SCAN or might become so, and the hybrid hasn't tested any other charge. The valence-band top is the perfect cell's highest level, moved by r²SCAN's step from its k-point to the true top, and the gap of 1.9 eV is HSE06's by our DFT code.", "A carrier is widely spread in the hybrid. In so small a cell its exchange with itself and the size correction then make its level too deep, so that isn't settled.", "As the Fermi level rises through the gap, the defect's charge goes from +1 to 0. (+1/0) isn't settled, and came out 1.81 eV above the valence-band top and 0.04 eV below the conduction-band bottom. No negative state was found to be stable in the gap.", "Counting from the valence-band top, the study from r²SCAN+rVV10's energies, in the same gap, has (+1/0) not settled.", "At a charge of +1, it has 6 Sc at 2.29 Å, where C had 6 Sc at 2.28 Å. At a charge of 0, with one unpaired electron, it has 6 Sc at 2.29 Å, where C had 6 Sc at 2.28 Å.", "At a charge of 0 a carrier has a wide orbital, which in so small a cell gains up to 0.12 eV too much by exchange with itself, so it may be bound that much less.", "Not every starting structure settled in the search for a distortion that traps an electron at a charge of +1, so a lower state at a charge of 0 may have been missed. At a charge of −1 the extra electrons spread widely from each of the search's usual starting structures that settled in PBEsol, whose conduction band lies too low. So four distorted starting structures were relaxed again at a k-point where that band lies 0.24 eV higher. None gave a settled structure with those electrons localised in the gap. A DX centre isn't ruled out."], "on_the_method": {"known_error": "Twenty donors' levels were 0.13 eV from measured ones on average, but the eight deeper than 0.1 eV were 0.3 off and the worst 1.2."}}, "run_times": {"this_property": ["Our DFT code, r²SCAN single point, 2 runs (5 atoms): 3 s (726 k-points) and 4 s (196 k-points) on 4 vCPUs (AMD EPYC).", "Our DFT code, r²SCAN single point with band energies, 2 runs (5 atoms, 196 k-points): 3 s (bands at 132 k-points) and 4 s (bands at 22 k-points) on 4 vCPUs (AMD EPYC).", "Our DFT code, HSE06 single point with band energies (5 atoms, 288 k-points, bands at 1 k-point): 20 s on 16 vCPUs (Intel Xeon).", "Our DFT code, r²SCAN single point with band energies (5 atoms, 375 k-points, bands at 4 k-points): 6 s on 4 vCPUs (Intel Xeon).", "Our DFT code, r²SCAN DFPT Γ-point phonons, permittivity and Born charges with their ground state (5 atoms, 288 k-points, further k-points of its own for the field's response): 47 s on 4 vCPUs (Intel Xeon).", "pydefect, finite-size charge corrections, 12 runs: 2 to 4 s each on 4 vCPUs, summing to 29 s.", "Its runs, timed or not, include those on the perfect crystal, and the semilocal search for the defect's structures."]}}